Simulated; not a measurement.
{"formula": "NbAl12", "space_group": "Im-3", "property": "orbital make-up of the electronic states", "method": {"name": "r²SCAN, with Löwdin's projections of the states", "program": "our DFT code", "known_error": "In our tests on 61 crystals, our DFT code and VASP agreed within 0.05 eV on a centre and 1 point on a share nine times in ten, but another choice of orbitals often changes a share by 10 to 60% of itself, and typically moves a centre by 0.1 eV, or by 0.3 for an early metal's d and 0.7 for a metal's p."}, "notes": ["Our DFT code projects the states on free atoms' orbitals, made orthogonal by Löwdin's method, and our own script averages over energy, so counts and shares are approximate.", "A shell's centre is the mean energy of the middle 80% of its filled states, over all its element's atoms, and its marks are the means around their 10% and 90% points. Its count includes its share of the bonds, so a formally empty shell has one too.", "Energies are from the Fermi level, and states are counted down to −17 eV. A shell may have gaps between its marks, so its centre is a mean and needn't be a level. Weight in a distant band can pull a mark far out, and the centre too.", "Densities of states are of both spins, and are converged to about 5%, except beside narrow peaks and in dips. Those at the Fermi level are averaged over about 0.1 eV, so beside a steep edge they take in its tail.", "The rest of the states lies in shells that aren't named, such as most elements' outer s, or in no orbital, as between the atoms. Most metals' empty p shells aren't projected on, so their neighbours' counts and shares take in part of that weight."], "structure": {"cell": {"a": 7.625}, "sites": [["Nb", "2a", 0, 0, 0], ["Al", "24g", 0, 0.1888, 0.3074]], "relaxed_in": "r²SCAN", "starting_structure": "a calculated one, made by putting other elements into a structure from the Materials Project or the Crystallography Open Database and relaxing it with the learned potential PET-OMat"}, "values": {"filled_shells": {"Nb 4d": {"electrons_per_atom": 4.9, "centre_eV": -2.04, "lower_mark_eV": -5.1, "upper_mark_eV": -0.2}, "Al 3p": {"electrons_per_atom": 2.0, "centre_eV": -3.68, "lower_mark_eV": -8.0, "upper_mark_eV": -0.6}}, "states_at_the_fermi_level_per_eV_per_atom": 0.54, "mean_states_per_eV_per_atom_in_ranges_from_the_fermi_level": {"−1.5 to 0 eV": 0.5, "−0.3 to 0 eV": 0.66, "0 to 0.3 eV": 0.38, "0 to 1.5 eV": 0.28}, "shares_at_the_fermi_level_percent": {"Al 3p": 58, "Nb 4d": 26, "the rest": 15}, "states_at_the_fermi_level_per_eV_per_atom_of_its_element": {"Nb 4d": 1.83, "Al 3p": 0.34}}, "ground_state": {"method": "r²SCAN", "program": "our DFT code", "energy_above_hull_meV_per_atom": 84, "magnetic_order": "none"}, "notes_on_the_results": {"notes": ["Within 1.5 eV of the Fermi level the density of states, per eV and atom and averaged over about 0.1 eV, is highest (0.70) at −0.20 eV. It stays above half of that from −1.98 to +0.13 eV, which reaches beyond those 1.5 eV. Within 1.5 eV of the Fermi level it is lowest (0.17) at +0.55 eV."]}, "run_times": {"this_property": ["Our DFT code, r²SCAN single point with density of states (13 atoms, 7×7×7 k-mesh, 12×12×12 k-mesh for the density of states): 5 s on 16 vCPUs (AMD EPYC)."]}}